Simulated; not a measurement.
{"formula": "NaNi(SO4)F·2H2O", "space_group": "P2_1/m", "property": "electric field gradients and quadrupole couplings", "method": {"name": "r²SCAN+U (U = 2.4 eV on Ni)", "program": "our DFT code", "known_error": "In our tests on 74 crystals, none a known magnet or with a U, 83 quadrupole couplings lay typically 10% from the measured ones, but small ones can be far off, and in four salts with nearly degenerate d orbitals Fe's Mössbauer splittings were mostly 1.6 to 3 times too large."}, "notes": ["The gradients are for atoms at rest. Vzz is the tensor's principal value of largest size. A coupling is the size of eQVzz/h, for the isotope's tabulated quadrupole moment Q (Stone, IAEA, INDC(NDS)-0833, 2021). A site's number counts its element's sites in the structure's order.", "The gradient at Ni is less sure than the known error says. In our repeats of gradients over 0.3 × 10²¹ V/m² that passed our other checks, our DFT code's and VASP's sizes differed by over a quarter at 17 of 48 sites of Ni and 12 of 44 of Ir, against 4% of all others.", "The gradients are those of the magnetic state, whose order, uneven filling of the orbitals or slight distortion can give a site a gradient or an asymmetry that the structure's symmetry forbids. Where it makes a site's atoms differ, the largest is given. An NQR line leaves out the hyperfine field of that order, which would split it.", "Our tests had no ²H. Where water or a CH₃, NH₃ or NH₄ group turns, a measured coupling is an average, and can be far smaller.", "The remaining notes are on the crystal's structure and ground state.", "In our tests on oxides of divalent Mn or Ni, the gap in r²SCAN with a U was mostly too narrow, by up to 1.8 eV.", "r²SCAN+U can choose the wrong magnetic order, or give one to a crystal that really has none."], "structure": {"cell": {"a": 5.662, "b": 7.239, "c": 7.125, "beta": 114.01}, "sites": [["Na", "2e", 0.3818, 0.25, 0.8109], ["Ni", "2a", 0, 0, 0], ["H", "4f", 0.2922, 0.5915, 0.375], ["H", "4f", 0.42, 0.0722, 0.3058], ["S", "2e", 0.8546, 0.25, 0.304], ["O", "2e", 0.1214, 0.25, 0.4551], ["O", "2e", 0.6715, 0.25, 0.4089], ["O", "4f", 0.2062, 0.5827, 0.8296], ["O", "4f", 0.3288, 0.5454, 0.2609], ["F", "2e", 0.1352, 0.25, 0.9867]], "relaxed_in": "r²SCAN+U (U = 2.4 eV on Ni)", "starting_structure": "a calculated one from the Materials Project"}, "values": {"sites": {"Na": {"Vzz_1e21_V_per_m2": -1.1, "asymmetry": 0.3, "Vzz_axis": "towards a neighbouring F", "isotope": "23Na", "quadrupole_coupling_size_MHz": 2.77, "highest_NQR_line_MHz": 1.41}, "Ni": {"Vzz_1e21_V_per_m2": 1.75, "asymmetry": 0.4, "isotope": "61Ni", "quadrupole_coupling_size_MHz": 6.84, "highest_NQR_line_MHz": 3.51}, "H1": {"Vzz_1e21_V_per_m2": 3.6, "asymmetry": 0.12, "isotope": "2H", "quadrupole_coupling_size_MHz": 0.248, "highest_NQR_line_MHz": 0.194}, "H2": {"Vzz_1e21_V_per_m2": 3.47, "asymmetry": 0.12, "isotope": "2H", "quadrupole_coupling_size_MHz": 0.24, "highest_NQR_line_MHz": 0.187}, "S": {"Vzz_1e21_V_per_m2": -1.9, "asymmetry": 0.3, "isotope": "33S", "quadrupole_coupling_size_MHz": 3.19, "highest_NQR_line_MHz": 1.62}, "O1": {"Vzz_1e21_V_per_m2": 13.0, "asymmetry": 0.05, "isotope": "17O", "quadrupole_coupling_size_MHz": 8.07, "highest_NQR_line_MHz": 2.42}, "O2": {"Vzz_1e21_V_per_m2": 13.5, "asymmetry": 0.05, "isotope": "17O", "quadrupole_coupling_size_MHz": 8.38, "highest_NQR_line_MHz": 2.51}, "O3": {"Vzz_1e21_V_per_m2": 13.8, "asymmetry": 0.26, "isotope": "17O", "quadrupole_coupling_size_MHz": 8.55, "highest_NQR_line_MHz": 2.53}, "O4": {"Vzz_1e21_V_per_m2": -12.9, "asymmetry": 0.8, "isotope": "17O", "quadrupole_coupling_size_MHz": 8.0, "highest_NQR_line_MHz": 2.19}, "F": {"Vzz_1e21_V_per_m2": 7.93, "asymmetry": 0.51}}}, "ground_state": {"method": "r²SCAN+U", "program": "our DFT code", "energy_above_hull_meV_per_atom": 0, "magnetic_order": "antiferromagnetic"}, "run_times": {"this_property": ["Our DFT code, r²SCAN+U single point with electric field gradients (28 atoms, 168 k-points, spin-polarised): 36 s on 16 vCPUs (AMD EPYC)."]}}